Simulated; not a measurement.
{"material": "amorphous SiO₂/largely crystalline HfO₂ with an oxide layer of 75% Ga and 25% W", "family": "dipole layers between amorphous silica and largely crystalline hafnia", "design": {"dopant": "W", "codopant": "Ga", "share": 75}, "added_cations_1e14_per_cm2": {"Ga": 5.44, "W": 1.81}, "method": "Learned potentials made this structure. NEP89 quenched the two films, and PET-MAD relaxed them, and then, with every mass set to 25 u, melted the middle of the stack at 5000 K, held it at 3200 K for 4.5 ps, cooled it to 1400 K in 9 ps and then to 100 K, and relaxed it. r²SCAN at 500 eV (PAW, Γ point, dipole correction) then relaxed it for up to 12 steps, towards 0.12 eV/Å. Atoms tagged 0 stayed where the potentials put them, and those tagged 2 moved as one body. The undoped stacks' and crystalline oxides' values were calculated beforehand in the DFT code, with the same PAW files. A threshold shift is the vacuum step of a blank, which is the same stack with a layer of HfO₂, less this stack's.", "check_against_measurements": "This method missed its check: for six elements, differences between mean shifts were 0.32 V off, where 0.25 was allowed and predicting no change gives 0.44. That supports a large change's direction, and not its size. The other quantities are unchecked. No measured shift was compared for Ga. No measured shift was compared for W.", "limits": "There is no silicon channel, gate metal or fixed charge, and the layer was put at the interface by hand. The potentials have no explicit long-range electrostatics. PET-MAD's energies favour large dipoles more than r²SCAN's do, so it probably exaggerates differences between layers. The slab's free faces can set its gap. The melt's height is fixed by an assumed volume for each oxide, which the added thickness mostly repeats.", "note": "This is one small glass. Its step scatters from glass to glass by 0.6 to 1.2 V, depending on the layer, so only the mean of many is a prediction. A state's shares are as the DFT code divides it among the atoms, and another division would give other shares.", "zero_of_the_shifts": "The blank only adds HfO₂ to HfO₂, which should shift nothing, yet its vacuum step lies 0.26 ± 0.05 V from that of the stack with no layer, for an unknown cause. So the zero of these shifts is unsure by about that much, and those from the blank were mostly more negative than the measured ones.", "threshold_shift_of_all_cells_V": {"mean": 0.185, "standard_error": 0.071, "cells": 127, "mean_from_the_stack_with_no_layer": 0.453}, "r2SCAN": {"vacuum_step_hafnia_less_silica_eV": -2.001, "slab_gap_eV": 3.145, "highest_filled_state_shares": {"Si": 0.01, "O": 0.95, "Hf": 0.03, "Ga": 0.01, "W": 0.0}, "lowest_empty_state_shares": {"Si": 0.01, "O": 0.35, "Hf": 0.03, "Ga": 0.05, "W": 0.57}, "threshold_shift_V": 0.026, "largest_force_left_eV_per_angstrom": 0.037, "dopants": {"Ga": {"effective_coordination_number": 3.87, "oxygen_bond_angstrom": 1.856, "share_of_its_oxygens_on_Si": 0.52, "share_of_its_oxygens_on_Hf": 0.35}, "W": {"effective_coordination_number": 4.38, "oxygen_bond_angstrom": 1.826, "share_of_its_oxygens_on_Si": 0.1, "share_of_its_oxygens_on_Hf": 0.5}}, "Si_O_Si_bridges": 39, "oxygens_on_one_Si": 18, "O_O_bonds": 0}, "structure_from_the_learned_potentials": {"cell_angstrom": [10.5, 10.5, 29.0], "elements": "Si Si O O O Si O Si Si O O Si O O Si O O O O O O Si O O Si Si Si Si O O O Si O O O O Si O Si O O O O O Si O O O Si O O Si O Si O O Si O O O Si O Si O O O O O Si O Si O O O O Hf O Hf O Hf O O Hf O Hf Hf O O Hf O O O Hf O Hf O Hf O O O Hf O Hf O Hf Hf O Hf O O O O O O O O O O O O Hf O O O O Hf Hf O O Hf O O O Hf Hf Hf O Hf O O Hf O O O O Ga O Ga O O O O O O Ga Ga Ga O W O O O W Ga O O O", "tags": "01101100010001111011011010111101100111011111110010010011101000001100010021211111222212222112121221111122111221211121212122121212122221222111221111111111111111111111111", "positions_angstrom": [[5.265, 9.789, 6.249], [7.176, 6.029, 9.185], [1.007, 5.656, 16.033], [4.364, 3.748, 6.654], [5.966, 7.134, 9.515], [4.139, 3.737, 16.831], [2.082, 4.79, 7.305], [4.171, 7.804, 8.263], [0.012, 1.104, 6.976], [4.875, 9.435, 11.346], [4.382, 6.175, 7.982], [0.307, 8.926, 5.985], [2.952, 1.602, 7.459], [1.575, 4.645, 13.302], [9.098, 7.163, 10.987], [6.124, 4.871, 13.117], [3.668, 6.274, 14.967], [5.263, 8.869, 7.627], [10.333, 3.785, 11.491], [8.396, 1.12, 13.569], [6.665, 4.502, 8.775], [3.329, 9.605, 10.793], [1.777, 2.894, 9.198], [0.81, 10.486, 6.088], [2.369, 9.929, 16.437], [8.231, 9.89, 6.222], [1.437, 9.127, 13.43], [3.42, 4.791, 11.207], [2.905, 3.535, 15.851], [6.523, 1.494, 16.237], [0.596, 0.721, 8.474], [5.526, 3.485, 12.554], [2.035, 9.573, 14.888], [3.448, 6.298, 5.614], [4.139, 8.991, 5.323], [3.939, 6.198, 11.839], [6.451, 2.76, 15.205], [10.387, 2.796, 14.015], [2.056, 1.378, 8.792], [2.419, 9.329, 12.093], [9.168, 8.311, 9.831], [1.081, 7.567, 13.594], [4.314, 4.409, 9.897], [4.99, 10.405, 13.886], [0.371, 4.828, 10.374], [5.846, 2.429, 13.745], [1.498, 8.148, 5.194], [10.365, 4.466, 8.781], [0.06, 4.114, 13.093], [6.758, 9.815, 5.563], [2.825, 8.132, 7.404], [5.652, 3.556, 9.64], [8.307, 6.558, 8.074], [2.994, 7.885, 5.797], [3.557, 8.231, 9.779], [2.833, 0.38, 9.888], [9.155, 1.99, 14.659], [8.932, 0.849, 6.613], [10.456, 6.332, 10.794], [9.318, 9.075, 5.296], [3.603, 5.219, 6.874], [0.397, 2.699, 6.866], [4.455, 2.186, 7.261], [5.073, 0.924, 6.424], [6.188, 3.079, 11.104], [1.971, 4.957, 10.563], [5.297, 2.321, 8.66], [10.45, 8.149, 7.403], [1.056, 3.74, 7.975], [3.904, 3.645, 12.295], [9.045, 8.014, 8.233], [8.076, 9.159, 7.655], [2.129, 5.696, 23.746], [8.761, 5.439, 17.515], [9.125, 5.696, 23.743], [7.623, 8.689, 19.341], [9.497, 5.24, 13.544], [3.769, 5.56, 19.635], [8.813, 6.975, 19.97], [3.704, 2.012, 19.895], [9.118, 2.886, 23.802], [2.124, 0.445, 23.752], [0.376, 1.737, 23.38], [0.38, 0.484, 21.797], [5.267, 0.404, 17.348], [9.132, 9.575, 22.283], [9.13, 0.447, 23.754], [0.375, 3.21, 21.994], [3.877, 6.985, 23.379], [5.513, 2.172, 20.574], [2.425, 4.058, 20.075], [5.626, 8.135, 23.806], [7.567, 5.331, 19.358], [5.622, 0.445, 23.739], [7.532, 8.07, 16.269], [7.385, 0.478, 21.796], [2.128, 4.323, 22.275], [7.042, 0.6, 18.674], [0.542, 5.534, 18.825], [8.985, 7.876, 12.457], [0.31, 3.436, 19.38], [3.018, 8.572, 17.224], [9.122, 4.321, 22.277], [7.363, 5.732, 21.797], [0.339, 7.34, 20.028], [3.721, 8.78, 19.567], [8.368, 9.214, 17.6], [5.62, 4.325, 22.279], [2.129, 2.888, 23.803], [9.176, 4.302, 20.239], [2.127, 8.138, 23.805], [9.356, 7.25, 15.663], [4.571, 7.212, 18.758], [3.996, 0.214, 19.001], [7.381, 8.456, 21.994], [9.462, 9.387, 20.14], [5.622, 5.693, 23.757], [1.823, 9.438, 20.164], [3.865, 0.476, 21.791], [9.455, 1.15, 15.999], [5.628, 9.567, 22.276], [5.62, 2.886, 23.803], [5.654, 9.004, 16.852], [3.878, 8.452, 21.986], [7.343, 10.066, 11.88], [3.872, 1.736, 23.373], [8.506, 2.008, 17.518], [3.874, 3.2, 21.978], [5.633, 4.94, 20.098], [7.376, 6.985, 23.381], [0.38, 8.456, 21.984], [0.381, 5.733, 21.792], [7.37, 3.206, 21.984], [0.432, 0.174, 19.256], [0.38, 6.989, 23.375], [2.129, 9.574, 22.277], [3.881, 5.729, 21.795], [4.473, 7.185, 16.733], [1.169, 10.381, 17.447], [2.41, 7.048, 20.051], [7.372, 1.739, 23.375], [9.132, 8.135, 23.806], [1.591, 1.756, 19.65], [7.387, 3.331, 18.689], [8.044, 3.143, 15.254], [7.188, 1.87, 20.025], [4.282, 2.641, 18.038], [2.332, 4.952, 14.877], [3.579, 0.492, 16.363], [7.917, 6.084, 10.649], [5.692, 9.094, 20.193], [7.014, 7.07, 18.21], [0.169, 10.058, 13.111], [3.963, 5.215, 17.56], [5.233, 6.172, 13.934], [9.922, 6.938, 13.86], [8.916, 9.995, 12.925], [9.404, 1.594, 19.397], [6.148, 9.442, 13.09], [10.166, 3.205, 17.612], [6.084, 6.784, 15.528], [7.43, 9.103, 14.417], [10.308, 6.253, 17.194], [5.007, 7.449, 11.047], [5.762, 7.619, 12.832], [0.196, 7.828, 18.031], [5.533, 3.859, 15.979]]}, "structure_after_r2SCAN": {"cell_angstrom": [10.5, 10.5, 29.0], "elements": "Si Si O O O Si O Si Si O O Si O O Si O O O O O O Si O O Si Si Si Si O O O Si O O O O Si O Si O O O O O Si O O O Si O O Si O Si O O Si O O O Si O Si O O O O O Si O Si O O O O Hf O Hf O Hf O O Hf O Hf Hf O O Hf O O O Hf O Hf O Hf O O O Hf O Hf O Hf Hf O Hf O O O O O O O O O O O O Hf O O O O Hf Hf O O Hf O O O Hf Hf Hf O Hf O O Hf O O O O Ga O Ga O O O O O O Ga Ga Ga O W O O O W Ga O O O", "tags": "01101100010001111011011010111101100111011111110010010011101000001100010021211111222212222112121221111122111221211121212122121212122221222111221111111111111111111111111", "positions_angstrom": [[5.265, 9.789, 6.249], [7.182, 6.022, 9.169], [1.089, 5.697, 15.815], [4.364, 3.748, 6.654], [5.99, 7.14, 9.469], [4.268, 3.862, 16.608], [2.082, 4.79, 7.305], [4.171, 7.804, 8.263], [0.012, 1.104, 6.976], [4.979, 9.51, 11.176], [4.382, 6.175, 7.982], [0.307, 8.926, 5.985], [2.952, 1.602, 7.459], [1.672, 4.764, 13.11], [9.097, 7.174, 10.952], [6.191, 4.93, 13.004], [3.743, 6.419, 14.782], [5.263, 8.869, 7.627], [10.404, 3.796, 11.427], [8.56, 1.27, 13.305], [6.665, 4.502, 8.775], [3.407, 9.638, 10.721], [1.775, 2.894, 9.202], [0.81, 10.486, 6.088], [2.457, 10.077, 16.257], [8.231, 9.89, 6.222], [1.503, 9.194, 13.296], [3.427, 4.838, 11.186], [3.094, 3.631, 15.563], [6.645, 1.616, 16.083], [0.596, 0.721, 8.474], [5.568, 3.54, 12.483], [2.055, 9.7, 14.74], [3.448, 6.298, 5.614], [4.139, 8.991, 5.323], [3.99, 6.242, 11.812], [6.595, 2.887, 15.068], [10.568, 2.872, 13.947], [2.056, 1.378, 8.792], [2.568, 9.343, 12.048], [9.173, 8.329, 9.816], [1.153, 7.64, 13.491], [4.328, 4.423, 9.889], [5.059, 10.537, 13.63], [0.409, 4.869, 10.327], [5.941, 2.493, 13.656], [1.498, 8.148, 5.194], [10.365, 4.466, 8.781], [0.166, 4.177, 13.001], [6.758, 9.815, 5.563], [2.825, 8.132, 7.404], [5.652, 3.56, 9.619], [8.307, 6.558, 8.074], [2.994, 7.885, 5.797], [3.562, 8.228, 9.766], [2.862, 0.405, 9.862], [9.286, 2.061, 14.475], [8.932, 0.849, 6.613], [10.461, 6.353, 10.777], [9.318, 9.075, 5.296], [3.603, 5.219, 6.874], [0.397, 2.699, 6.866], [4.455, 2.186, 7.261], [5.073, 0.924, 6.424], [6.214, 3.068, 11.06], [2.012, 5.043, 10.465], [5.297, 2.321, 8.66], [10.45, 8.149, 7.403], [1.056, 3.74, 7.975], [3.942, 3.702, 12.277], [9.045, 8.014, 8.233], [8.076, 9.159, 7.655], [2.237, 5.797, 23.491], [8.869, 5.476, 17.291], [9.232, 5.797, 23.488], [7.723, 8.799, 19.096], [9.595, 5.284, 13.466], [3.874, 5.675, 19.387], [8.926, 7.068, 19.718], [3.811, 2.138, 19.666], [9.226, 2.987, 23.547], [2.231, 0.546, 23.497], [0.484, 1.838, 23.125], [0.487, 0.585, 21.542], [5.362, 0.516, 17.14], [9.239, 9.676, 22.028], [9.237, 0.548, 23.499], [0.483, 3.311, 21.739], [3.984, 7.086, 23.124], [5.63, 2.276, 20.343], [2.533, 4.174, 19.837], [5.734, 8.236, 23.551], [7.67, 5.426, 19.102], [5.73, 0.546, 23.484], [7.623, 8.204, 16.033], [7.492, 0.579, 21.541], [2.235, 4.424, 22.02], [7.153, 0.665, 18.47], [0.652, 5.62, 18.593], [8.997, 7.933, 12.394], [0.424, 3.544, 19.158], [3.118, 8.72, 17.04], [9.23, 4.422, 22.022], [7.47, 5.833, 21.541], [0.443, 7.437, 19.782], [3.817, 8.895, 19.314], [8.474, 9.319, 17.366], [5.727, 4.426, 22.024], [2.237, 2.988, 23.548], [9.276, 4.398, 19.993], [2.234, 8.239, 23.549], [9.431, 7.34, 15.49], [4.677, 7.321, 18.535], [4.1, 0.34, 18.778], [7.489, 8.557, 21.739], [9.572, 9.482, 19.9], [5.73, 5.794, 23.502], [1.923, 9.544, 19.923], [3.972, 0.577, 21.536], [9.506, 1.162, 15.786], [5.735, 9.668, 22.02], [5.727, 2.987, 23.548], [5.748, 9.122, 16.65], [3.986, 8.553, 21.731], [7.44, 10.18, 11.655], [3.979, 1.837, 23.117], [8.619, 2.072, 17.313], [3.982, 3.301, 21.723], [5.735, 5.038, 19.844], [7.484, 7.086, 23.125], [0.487, 8.557, 21.729], [0.489, 5.834, 21.536], [7.477, 3.307, 21.729], [0.538, 0.302, 19.075], [0.487, 7.09, 23.119], [2.236, 9.674, 22.022], [3.989, 5.83, 21.54], [4.561, 7.314, 16.523], [1.271, 10.542, 17.265], [2.514, 7.157, 19.812], [7.48, 1.84, 23.12], [9.24, 8.236, 23.551], [1.706, 1.87, 19.465], [7.494, 3.412, 18.454], [8.193, 3.224, 15.083], [7.301, 1.964, 19.794], [4.379, 2.771, 17.817], [2.454, 5.07, 14.674], [3.687, 0.613, 16.139], [7.92, 6.09, 10.636], [5.79, 9.194, 19.946], [7.111, 7.173, 17.982], [0.261, 10.108, 12.851], [4.033, 5.334, 17.32], [5.313, 6.273, 13.762], [10.002, 6.997, 13.714], [9.02, 10.143, 12.647], [9.494, 1.699, 19.217], [6.243, 9.574, 12.88], [10.311, 3.231, 17.392], [6.172, 6.899, 15.34], [7.468, 9.276, 14.251], [10.397, 6.327, 16.965], [5.043, 7.484, 10.98], [5.863, 7.73, 12.692], [0.308, 7.908, 17.788], [5.706, 4.006, 15.837]]}, "run_times": ["melt and quench of 2 cells with the learned potential PET-MAD, 64 runs (167 atoms): 2,090 to 6,713 s each on 4 vCPUs (AMD EPYC, Intel Xeon).", "r²SCAN relaxation, 127 runs (167 atoms): 114 to 1,337 s each on 16 vCPUs (AMD EPYC, Intel Xeon).", "HSE06 single point, 4 runs (167 atoms): 432 to 1,443 s each on 16 vCPUs (AMD EPYC, Intel Xeon)."]}